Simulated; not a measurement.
{"formula": "Zr2Fe3Ru", "space_group": "P6_3/mmc", "property": "magnetocrystalline anisotropy and orbital moments", "method": {"name": "r²SCAN with spin–orbit coupling, in the projected form, by second variation, summed by tetrahedra, without the spins' canting", "program": "dft", "known_error": "On 20 ferromagnetic metals in our tests, given their measured structures and orders, it had the measured easy direction for 16 and the anisotropy constant within a factor of two for 10, but another order can reverse its sign. r²SCAN has no unique form for spins that can tilt. On 60 random magnets with small cells, in the DFT code but with smearing, older PAW data and coarser k-meshes, the spin–orbit part in its multicollinear form, which we trust less, differed from the projected form's by a median of 21%, and had the other sign for 6."}, "notes": ["The anisotropy is for 0 K, and includes the dipolar energy. We haven't tested the orbital moments against measurements.", "The remaining notes are on the crystal's structure and ground state.", "r²SCAN puts the magnetic metals Cr, Fe and Co too low in energy beside many of their compounds, so one that has been made can seem unstable, most of all where that element is among its competing phases.", "r²SCAN can give a metal moments that are too large, or that the real one lacks, and can choose the wrong order."], "caution": "Some of these results are doubtful; see the notes after them.", "values": {"anisotropy_constant_MJ_per_m3": -0.28, "anisotropy_energy_meV_per_magnetic_atom": -0.053, "easy_plane_at_right_angles_to": "c", "direction_is_clear_of_the_k_point_error": true, "field_that_turns_it_out_of_the_plane_T": 0.89, "spin_magnetisation_T": 0.78, "orbital_moments_μB": {"spins along c": {"Zr": -0.023, "Fe": 0.05, "Ru": 0.042}, "spins along a": {"Zr": -0.018, "Fe": 0.059, "Ru": 0.012}}}, "structure": {"cell": {"a": 5.028, "c": 8.423}, "sites": [["Zr", "4f", "1/3", "2/3", 0.0617], ["Fe", "6h", 0.8302, 0.6604, 0.25], ["Ru", "2a", 0, 0, 0]], "relaxed_in": "r²SCAN", "starting_structure": "a calculated one from the Alexandria database"}, "ground_state": {"method": "r²SCAN", "program": "dft", "energy_above_hull_meV_per_atom": 80, "magnetic_order": "ferrimagnetic"}, "notes_on_the_results": {"notes": ["Spin–orbit coupling is added to the collinear state by second variation. In r²SCAN the spin moments within atomic spheres are Zr −0.56, Fe 2.64, Ru 0.53 μB. The magnetic atoms are taken to be those of Fe.", "The spins lie in the plane at right angles to c. Along c they cost 0.053 meV per magnetic atom more, so K = −0.277 MJ/m³, to within about 0.031 from the k-points and how they are summed.", "In meV per magnetic atom, the energy along a less that along c is made of −0.007 from spin–orbit coupling in second variation with smearing, +0.008 from removing the smearing and −0.055 from the dipolar fields between the atoms (without a sample's shape). Half the change in each element's spin–orbit energy is Zr +0.045, Fe −0.003, Ru −0.042. That splits what two elements cause together equally between them, and would add up to the first part if second order were exact. The shares leave out what removing the smearing adds, so they are at best a rough guide to which element causes the anisotropy.", "Orbital moments are means over a site's atoms, projected on orthogonalised (Löwdin) atomic orbitals, in second variation, and positive where parallel to the atom's spin.", "As a magnet it has no easy axis, and so no magnetic hardness.", "The elements' parts nearly cancel, so second variation may be far off a self-consistent result.", "The dipolar part is summed over the spin density of the run without spin–orbit coupling. It leaves out each atom's field on itself, taking an atom to be all the points that lie nearest to it.", "In its projected form, r²SCAN sees the spin density only along the direction that is being tested, so a tilt of the spins away from that direction has no exchange field. Symmetry lets the spins cant when they lie along some of these directions. The projected form leaves out the energy of that canting, which can exceed the whole anisotropy, and reverse its sign.", "By the DFT code's own check, second variation's spin–orbit part may be off even in sign, through terms of higher order in the coupling or too coarse a k-mesh.", "The finest k-mesh has 2,560 points. The directions' energies are summed on it by tetrahedra, which have no smearing but converge more slowly with the k-mesh. The density, the spin and orbital moments and the elements' shares have a Gaussian smearing of 0.1 eV. The PAW data and the cutoff, of 561 eV, are the defaults of the DFT code."]}, "run_times": {"this_property": ["r²SCAN single point (12 atoms, 320 k-points, spin-polarised): 62 s on 4 vCPUs (Intel Xeon).", "NumPy and SciPy, dipolar sum over the spin density: 12 s on 4 vCPUs (Intel Xeon).", "r²SCAN single point with force-theorem magnetic anisotropy, continued from the converged state (12 atoms, 320 k-points, 2,560-point k-mesh for the non-self-consistent bands, spin-polarised): 8.7 min on 4 vCPUs (Intel Xeon).", "Together these used 40 vCPU-minutes."]}}